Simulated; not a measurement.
{"formula": "Mn2PdAu", "space_group": "Pmmm", "property": "electric field gradients and quadrupole couplings", "method": {"name": "r²SCAN", "program": "our DFT code", "known_error": "These runs use our DFT code's usual PAW data, as the ground state did."}, "notes": ["The gradients are for atoms at rest. Vzz is the tensor's principal value of largest size. A coupling is the size of eQVzz/h, for the isotope's tabulated quadrupole moment Q (Stone, IAEA, INDC(NDS)-0833, 2021).", "Spin–orbit coupling is left out, which can move the gradients at and beside Au. In our tests it moved some heavy elements' by next to nothing, and Bi's in Bi₂Se₃ by over half.", "The gradients are those of the magnetic state, whose order, uneven filling of the orbitals or slight distortion can give a site a gradient or an asymmetry that the structure's symmetry forbids. Where it makes a site's atoms differ, the largest is given. An NQR line leaves out the hyperfine field of that order, which would split it.", "The remaining notes are on the crystal's structure and ground state.", "r²SCAN can give a metal moments that are too large, or that the real one lacks, and can choose the wrong order.", "r²SCAN's large moments on Mn made several metals' volumes over 5% too large in our tests."], "caution": "Some of these results are doubtful; see the notes after them.", "structure": {"cell": {"a": 2.92, "b": 3.339, "c": 6.438}, "sites": [["Mn", "2q", 0, 0, 0.2385], ["Pd", "1f", 0.5, 0.5, 0], ["Au", "1h", 0.5, 0.5, 0.5]], "relaxed_in": "r²SCAN", "starting_structure": "a calculated one from the Alexandria database"}, "values": {"sites": {"Mn": {"Vzz_1e21_V_per_m2": 1.91, "asymmetry": 0.08, "isotope": "55Mn", "quadrupole_coupling_size_MHz": 15.3, "highest_NQR_line_MHz": 4.58}, "Pd": {"Vzz_1e21_V_per_m2": -5.17, "asymmetry": 0.21, "isotope": "105Pd", "quadrupole_coupling_size_MHz": 82.5, "highest_NQR_line_MHz": 24.5}, "Au": {"Vzz_1e21_V_per_m2": -8.14, "asymmetry": 0.79, "Vzz_axis": "along a (towards a neighbouring Au)", "isotope": "197Au", "quadrupole_coupling_size_MHz": 108, "highest_NQR_line_MHz": 59.2}}}, "ground_state": {"method": "r²SCAN", "program": "our DFT code", "energy_above_hull_meV_per_atom": 29, "magnetic_order": "antiferromagnetic"}, "notes_on_the_results": {"notes": ["By Löwdin's projections in our DFT code, Au's d orbitals hold 9.70 electrons, and dxy + dx²−y² − (dxz + dyz)/2 − dz² is +0.01, with z along the axis of Vzz. These counts move charge from anions to cations, so they compare only between sites with like neighbours, and to about 0.03 electron. A positive imbalance makes Vzz more positive, but uneven p orbitals, which aren't counted, often outweigh it.", "The gradient at Pd is what is left of large parts that cancel. In our repeats of gradients over 0.3 × 10²¹ V/m² that passed our other checks, our DFT code's and VASP's sizes differed by over a quarter at 3 of 36 sites of Pd.", "The gradient at Au is less sure than the known error says. Those of linear gold(I) were 11 to 38% too small, and those of square-planar gold(III) up to 1.9 mm/s off, most of all where the measured one is near zero.", "At Mn and Pd, a coarser mesh of k-points may change the gradient by up to a quarter, or by 0.04 × 10²¹ V/m² where it is small.", "The remaining notes are on the crystal's structure and ground state.", "The crystal's relaxation began in space group P4/mmm with 4 atoms in the primitive cell, and didn't keep that symmetry."]}, "run_times": {"this_property": ["Our DFT code, r²SCAN single point with electric field gradients (8 atoms, 3,060 k-points, spin-polarised): 57 s on 16 vCPUs (Intel Xeon).", "Our DFT code, r²SCAN single point with electric field gradients on a coarser k-mesh as a check (8 atoms, 1,456 k-points, spin-polarised): 23 s on 16 vCPUs (Intel Xeon).", "Our DFT code, r²SCAN single point (8 atoms, 720 k-points, spin-polarised): 48 s on 16 vCPUs (Intel Xeon).", "Together these used 34 vCPU-minutes."]}}